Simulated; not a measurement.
{"formula": "Ca2SbAs2", "space_group": "P4/mbm", "property": "Mössbauer parameters", "of": {"nucleus": "121Sb"}, "method": {"name": "r²SCAN+rVV10", "program": "dft", "known_error": "In our tests its isomer shifts missed 16 measured ones by 0.5 mm/s on average, and its quadrupole couplings missed 83 measured ones of various elements, three of them Sb's, by 10% in the median."}, "notes": ["The parameters are for atoms at rest. Velocities are for the γ ray of 37.13 keV. The coupling is eQVzz, for the ground level's tabulated quadrupole moment Q of −543 mb (Stone, IAEA, INDC(NDS)-0833, 2021).", "The isomer shift is against InSb, from the density at the nucleus by a straight line that is fitted to the measured shifts of 16 sites. In our tests that line put InSb itself at +0.47 mm/s, and not at zero. How well it ranks similar crystals hasn't been tested.", "Spin–orbit coupling is left out, which can move the gradients at and beside Sb. In our tests it moved some heavy elements' by next to nothing, and Bi's in Bi₂Se₃ by over half."], "structure": {"cell": {"a": 7.816, "c": 4.018}, "sites": [["Ca", "4g", 0.1491, 0.6491, 0], ["Sb", "2b", 0, 0, 0.5], ["As", "4h", 0.3405, 0.8405, 0.5]], "relaxed_in": "r²SCAN+rVV10", "starting_structure": "a calculated one from the Alexandria database"}, "values": {"sites": {"Sb": {"isomer_shift_mm_per_s": -3.51, "quadrupole_coupling_mm_per_s": 12.26, "Vzz_1e21_V_per_m2": -28.0, "asymmetry": 0, "Vzz_axis": "along c"}}}, "ground_state": {"method": "r²SCAN+rVV10", "program": "dft", "energy_above_hull_meV_per_atom": 104, "magnetic_order": "none"}, "notes_on_the_results": {"notes": ["By Löwdin's projections, Sb's valence shell holds 1.77 s and 3.06 p electrons, of which the p orbital along the axis of Vzz holds 1.27 electrons, and the two across it 0.89 each on average. These counts move charge from anions to cations, so they compare only between sites with like neighbours, and to about 0.03 electron. In our tests such counts followed large changes of a gradient, but not always those of about 10%. In a few test crystals an s electron was worth about −19 mm/s of shift, and a p electron +1."]}, "run_times": {"this_property": ["r²SCAN+rVV10 single point with electric field gradients, 2 runs (10 atoms): 13 s (704 k-points) and 17 s (1,620 k-points) on 16 vCPUs (AMD EPYC).", "r²SCAN+rVV10 single point (10 atoms, 350 k-points): 26 s on 4 vCPUs (Intel Xeon).", "Together these used 9.7 vCPU-minutes."]}}